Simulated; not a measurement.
{"formula": "LaFe2Ni3", "space_group": "P6/mmm", "property": "orbital make-up of the electronic states", "method": {"name": "r²SCAN, with Löwdin's projections of the states", "program": "our DFT code", "known_error": "In our tests on 61 crystals, our DFT code and VASP agreed within 0.05 eV on a centre and 1 point on a share nine times in ten, but another choice of orbitals often changes a share by 10 to 60% of itself, and typically moves a centre by 0.1 eV, or by 0.3 for an early metal's d and 0.7 for a metal's p."}, "notes": ["Our DFT code projects the states on free atoms' orbitals, made orthogonal by Löwdin's method, and our own script averages over energy, so counts and shares are approximate.", "A shell's centre is the mean energy of the middle 80% of its filled states, over all its element's atoms, and its marks are the means around their 10% and 90% points. Its count includes its share of the bonds, so a formally empty shell has one too.", "Energies are from the Fermi level, and states are counted down to −12 eV, or −17 for La 5d. A shell may have gaps between its marks, so its centre is a mean and needn't be a level. Weight in a distant band can pull a mark far out, and the centre too.", "Densities of states are of both spins, and are converged to about 5%, except beside narrow peaks and in dips. Those at the Fermi level are averaged over about 0.1 eV, so beside a steep edge they take in its tail.", "The rest of the states lies in shells that aren't named, such as most elements' outer s, or in no orbital, as between the atoms. Most metals' empty p shells aren't projected on, so their neighbours' counts and shares take in part of that weight.", "The d shell of La is wide enough to take in part of the neighbours' states, so its weight in the filled states and at the Fermi level can be too high.", "The f shell of La is empty in the free atom, so its count is mixed in from other states, and its weight in the filled states and at the Fermi level depends much on the projection.", "The remaining notes are on the crystal's structure and ground state.", "r²SCAN puts the magnetic metals Cr, Fe and Co too low in energy beside many of their compounds, so one that has been made can seem unstable, most of all where that element is among its competing phases.", "r²SCAN can give a metal moments that are too large, or that the real one lacks, and can choose the wrong order."], "structure": {"cell": {"a": 5.157, "c": 3.875}, "sites": [["La", "1a", 0, 0, 0], ["Fe", "2c", "1/3", "2/3", 0], ["Ni", "3g", 0.5, 0, 0.5]], "relaxed_in": "r²SCAN", "starting_structure": "a calculated one from the Alexandria database"}, "values": {"filled_shells": {"La 5d": {"electrons_per_atom": 2.6, "centre_eV": -3.05, "lower_mark_eV": -5.4, "upper_mark_eV": -0.8}, "La 4f": {"electrons_per_atom": 0.2, "centre_eV": -2.02, "lower_mark_eV": -4.2, "upper_mark_eV": -0.3}, "Fe 3d": {"electrons_per_atom": 6.6, "centre_eV": -3.41, "lower_mark_eV": -4.9, "upper_mark_eV": -1.2}, "Ni 3d": {"electrons_per_atom": 8.8, "centre_eV": -2.36, "lower_mark_eV": -3.9, "upper_mark_eV": -1.2}}, "states_at_the_fermi_level_per_eV_per_atom": 0.42, "mean_states_per_eV_per_atom_in_ranges_from_the_fermi_level": {"−1.5 to 0 eV": 0.84, "−0.3 to 0 eV": 0.54, "0 to 0.3 eV": 0.62, "0 to 1.5 eV": 1.09}, "shares_at_the_fermi_level_percent": {"Ni 3d": 29, "Fe 3d": 24, "La 5d": 20, "La 4f": 2, "the rest": 24}, "states_at_the_fermi_level_per_eV_per_atom_of_its_element": {"La 5d": 0.51, "La 4f": 0.058, "Fe 3d": 0.3, "Ni 3d": 0.25}}, "ground_state": {"method": "r²SCAN", "program": "our DFT code", "energy_above_hull_meV_per_atom": 52, "magnetic_order": "ferromagnetic"}, "notes_on_the_results": {"notes": ["Within 1.5 eV of the Fermi level the density of states, per eV and atom and averaged over about 0.1 eV, is highest (1.87) at +0.60 eV. It stays above half of that from +0.28 to +1.28 eV. Within 1.5 eV of the Fermi level it is lowest (0.42) at the Fermi level."]}, "run_times": {"this_property": ["Our DFT code, r²SCAN single point with density of states (6 atoms, 576 k-points, 3,825-point k-mesh for the density of states, spin-polarised): 18 s on 16 vCPUs (Intel Xeon)."]}}